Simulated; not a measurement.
{"fragment": "Co(cyclo[CCHCHCHCH])Cp", "formula": "CoC10H9", "abbreviations": {"Cp": "cyclopentadienyl, C5H5"}, "face": "Co(0001)", "about": "Part of a network of reactions for the thermal atomic layer deposition of Co on itself. The slab was cut from the crystal at rev-vdW-DF2's lattice (a = 2.478, c = 4.003 Å), and is 6.0 Å thick, with its lowest 50% of atoms held. It's a magnet in rev-vdW-DF2, with up to 1.7 μB on an atom, and the learned potentials that proposed its structures take no spin. In rev-vdW-DF2's tests of this slab with Cl, CO and an adatom, a finer k-mesh than the energies' moved an energy of adsorption by up to 0.02 eV (1.2%), a wider cell (where the site was the same) by 0.01 eV (0.7%), and more held layers by 0.02 eV (0.9%), where the percentages are of those energies' mean size. r²SCAN+rVV10 makes the clean slab a stronger magnet than rev-vdW-DF2 does (1.80 μB an atom against 1.67), and can stand apart on it: counted from CH₄ and H₂, it puts a C atom 0.67 eV higher, against at most 0.13 on the pure metals without spin.", "method": "Plane-wave PAW DFT. rev-vdW-DF2 made the structures and vibrations, from starts that learned potentials proposed, and r²SCAN+rVV10, optB88-vdW and RPBE are single points on those structures. optB88-vdW is close kin to rev-vdW-DF2, so their agreement shows little, and RPBE has no dispersion, so it binds large fragments too weakly. A star marks what is adsorbed. Each fragment is alone in its cell on a clean face, where a film that grows is crowded and rough. Energies are electronic, with no zero-point energy unless they say so. The slab is Co100, with its lowest 50 atoms held, in a cell of 1.33 nm² by 25 Å, with a dipole correction. Its k-mesh is 2×2 shifted for structures and 2×2 shifted for energies, which are extrapolated from a Gaussian smearing of 0.2 eV. Each energy had a search for lower electronic states. rev-vdW-DF2's also tested for a magnet, and the other methods have spin only where it found one. Free molecules and solids were relaxed in rev-vdW-DF2 too, in cells and meshes of their own, and each method has one cutoff for them and the slab. Atoms count as bonded within 1.22 times the sum of their covalent radii plus 0.1 Å, and hollows of different stacking aren't told apart. Wavenumbers are with the slab held still, so by the reduced mass the stretch of a bond to one of its atoms is too low, by up to about half where that atom is much the lighter.", "search": "The learned potential PET-MAD relaxed 112 starts, which were made by docking it at random sites. It then tried 96 changes to the lowest. Another learned potential relaxed 144 more starts. DFT relaxed 4 of the proposed structures.", "known_errors": ["Against 9 binding energies of H, O and small molecules on Ru, Rh and Ir, derived from measurements, the mean absolute error was 0.33 eV (29% of the mean size) in rev-vdW-DF2, 0.49 (43%) in r²SCAN+rVV10, 0.33 (29%) in optB88-vdW and 0.29 (25%) in RPBE. In rev-vdW-DF2, all of them were too strong. RPBE's error is mostly that of NH₃ and two alkanes, which it binds too weakly or not at all. In rev-vdW-DF2, 7 differences between them of over 0.2 eV (0.61 on average) were 25% off, and 100% had the right sign. So rev-vdW-DF2 missed our pass mark (0.2 eV and 25%, with differences under 50% off and 85% right in sign). Trends between faces are barely tested. No measured case had a halogen, a precursor or a large ligand, or was on Mo or a compound.", "In all 26 whole reactions that were checked against tabulated enthalpies (of metal halides, carbonyls and RuO₄), all four methods put the way from the gaseous precursor to the film too far uphill, by a mean 1.6 to 1.9 eV a molecule (47% to 57% of the mean size). Their spread doesn't show this error, and how it's shared among the steps is unknown.", "A random 75 early fragments were searched again, about three times as hard and from another seed. In rev-vdW-DF2 that found a state over 0.1 eV lower (3% of a mean formation energy) in 6 of them, by at most 0.8 eV. The larger ones among them had had about 50 to 65 starts on PET-MAD, where later ones have 112."], "first_starts_that_became_something_else_on_PET-MAD": {"Co(CHCHCHCHC)(Cp)*": 10, "Co(cyclo[CCHCHCHCH])2* + H*": 9, "Co(cyclo[CCHCHCHCH])(cyclo[CCCHCHCH])* + 2 H*": 8, "Co(CCHCHCHC)(Cp)* + H*": 8, "others": 16}, "formation_energy_eV": {"reaction": "Co(solid) + 10 CH4(g) → Co(cyclo[CCHCHCHCH])(Cp)* + 15.5 H2(g)", "rev-vdW-DF2": 9.91, "r²SCAN+rVV10": 11.33, "optB88-vdW": 9.98, "RPBE": 13.36, "range": "3.45 eV, 31% of their mean size (1.42 eV without RPBE)", "signs": "agree"}, "in_rev-vdW-DF2": {"bonded": "Co to 3 Co; C to 1 Co (×5)", "bonds_to_the_slab_Å": {"Co1–Co(s)": [2.4, 2.44, 2.44], "C12–Co(s)": [1.94], "C13–Co(s)": [2.08], "C15–Co(s)": [2.13], "C17–Co(s)": [2.11], "C19–Co(s)": [2.09]}, "own_bonds_Å": {"Co1–C2": 2.09, "Co1–C4": 2.09, "C2–C4": 1.44, "Co1–C6": 2.14, "C4–C6": 1.42, "Co1–C8": 2.16, "C6–C8": 1.43, "Co1–C10": 2.15, "C2–C10": 1.42, "C8–C10": 1.43, "Co1–C12": 1.91, "C12–C13": 1.48, "C13–C15": 1.44, "C15–C17": 1.48, "C12–C19": 1.47, "C17–C19": 1.44}, "bader_charge_e": -0.47, "bader_charges_e": {"Co1": 0.43, "C2": -0.1, "C4": -0.1, "C6": -0.1, "C8": -0.13, "C10": -0.1, "C12": -0.28, "C13": -0.15, "C15": -0.15, "C17": -0.15, "C19": -0.16}, "work_function_eV": {"clean": 5.22, "with_it": 4.25}, "d_band_centre_of_the_bonded_atoms_when_clean_eV": -1.39, "moment_of_the_cell_μB": {"clean": 165.6, "with_it": 164.52}, "largest_move_of_a_slab_atom_Å": 0.11, "wavenumbers_cm-1": "47 55 61 80 90 110 157 204 249 270 285 302 330 346 414 559 565 567 623 743 744 760 770 788 792 805 810 829 834 851 879 890 929 971 982 992 993 1027 1035 1040 1101 1106 1216 1237 1242 1300 1312 1329 1336 1395 1411 3034 3044 3046 3076 3086 3131 3139 3146 3152", "poses_and_their_eV_above_it_on_the_structures_mesh": [["Co to 3 Co; C to 1 Co (×5)", 0.0], ["Co to 4 Co; C to 1 Co (×7); C to 3 Co", 0.57]], "structure_Å": "Co1 0.00 0.00 1.96; C2 0.35 -0.57 3.94; H3 -0.05 -1.47 4.39; C4 -0.31 0.71 3.91; H5 -1.29 0.94 4.31; C6 0.55 1.63 3.24; H7 0.35 2.68 3.05; C8 1.73 0.92 2.86; H9 2.62 1.36 2.39; C10 1.62 -0.43 3.31; H11 2.36 -1.22 3.17; C12 -1.64 -0.98 1.87; C13 -3.00 -0.43 2.00; H14 -3.20 0.58 2.37; C15 -3.95 -1.52 2.07; H16 -4.94 -1.44 2.52; C17 -3.18 -2.78 2.06; H18 -3.57 -3.70 2.51; C19 -1.78 -2.44 1.98; H20 -0.98 -3.09 2.34; Co(s) 1.27 -0.79 0.04; Co(s) -0.01 1.43 0.03; Co(s) -1.22 -0.75 -0.01; Co(s) -3.77 -0.74 0.09; Co(s) -2.47 -2.97 0.08"}, "doubts": ["Some of these results are doubtful; see the notes after them."], "notes_on_the_results": {"doubts": ["It changes the cell's moment by -1.1 μB in rev-vdW-DF2, but by +2.0 in r²SCAN+rVV10, so their magnetic states may differ.", "It has a ring that lies on the slab, and holds its Co by only one carbon, so it's well on the way to splitting."]}, "run_times": ["a search for a fragment's poses with the learned potential PET-MAD (120 atoms): 1,143 s on 16 vCPUs (AMD EPYC).", "relaxations with a learned potential, and not DFT (120 atoms): 23 s on one shared H100.", "rev-vdW-DF2 relaxation of a slab, 5 runs (100 to 120 atoms): 225 to 1,540 s each on 16 vCPUs (AMD EPYC, Intel Xeon).", "rev-vdW-DF2 single point on a slab, with a search for lower electronic states, 3 runs (100 to 120 atoms): 354 to 685 s each on 16 vCPUs (AMD EPYC, Intel Xeon).", "r²SCAN+rVV10 single point on a slab, with a search for lower electronic states, 2 runs (100 to 120 atoms): 716 to 836 s each on 16 vCPUs (AMD EPYC, Intel Xeon).", "optB88-vdW single point on a slab, with a search for lower electronic states, 2 runs (100 to 120 atoms): 289 to 549 s each on 16 vCPUs (AMD EPYC, Intel Xeon).", "RPBE single point on a slab, with a search for lower electronic states, 2 runs (100 to 120 atoms): 297 to 334 s each on 16 vCPUs (AMD EPYC).", "rev-vdW-DF2 force constants of an adsorbate by finite differences in the DFT code, 4 runs (120 atoms): 1,905 to 2,942 s each on 16 vCPUs (AMD EPYC, Intel Xeon)."]}